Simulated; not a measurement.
{"formula": "La2MgZnSe5", "space_group": "Cmc2_1", "property": "surface energy and band edges", "of": {"face": "(0 2 1)", "terminations": ["half a plane of Se, with Se at 0.59 Å beneath it as cut", "half a plane of Se, with Se at 0.32 Å beneath it as cut"]}, "method": {"name": "r²SCAN on a slab", "program": "dft"}, "notes": ["The cut leaves half of one plane on each side, and a face that ends in a whole plane can have very different values.", "The cut breaks 9.7 La–Se (3.02 to 3.33 Å), 6.5 Mg–Se (2.75 to 2.80 Å) and 2.4 Zn–Se (2.58 Å) bonds per nm², for the two new faces together.", "The slab's two sides differ, so its energy and stress are their means, and any pair of numbers is in the order of the terminations.", "The slab is bare and stoichiometric. A learned potential (PET-OMat) chose its cut.", "The remaining notes are on the crystal's structure and ground state.", "The gap in r²SCAN is typically 20 to 30% too narrow, by our tests."], "caution": "Some of these results are doubtful; see the notes after them.", "structure": {"cell": {"a": 4.119, "b": 17.619, "c": 12.137}, "sites": [["La", "4a", 0, 0.1149, 0], ["La", "4a", 0, 0.1319, 0.3837], ["Mg", "4a", 0, 0.2036, 0.6749], ["Zn", "4a", 0, 0.4423, 0.2339], ["Se", "4a", 0, 0.0483, 0.63], ["Se", "4a", 0, 0.2882, 0.0246], ["Se", "4a", 0, 0.3115, 0.33], ["Se", "4a", 0, 0.3544, 0.6871], ["Se", "4a", 0, 0.4969, 0.9118]], "relaxed_in": "r²SCAN", "starting_structure": "a calculated one from the Alexandria database", "slab": {"atoms": 108, "thickness_A": 21.4, "surface_cell": {"a": 4.12, "b": 29.99, "gamma": 90.0}}}, "values": {"mean_surface_energy_J_per_m2": null, "ionisation_energy_eV": null, "electron_affinity_eV": null}, "ground_state": {"method": "r²SCAN", "program": "dft", "energy_above_hull_meV_per_atom": 17, "magnetic_order": "none"}, "notes_on_the_results": {"notes": ["As cut, the slab has an electric field inside, from a polar cut or from charge that passes between its sides, and it wasn't relaxed. Another termination of this face needn't have one. Such a field tilts a slab's levels, and makes its energy depend on its thickness. So its figures are unreliable, and none is given as a value."], "on_the_method": {"known_error": "None applies, since it gives no value."}}, "run_times": {"this_property": ["The learned potential PET-OMat, first guess at the structure, which DFT may not use (18 atoms): 10 s on 4 vCPUs (AMD EPYC).", "The learned potential PET-OMat, screening and relaxations of candidate slabs, 4 runs (at most 128 atoms): from 46 s (1 face) to 5.8 min (14 faces) on 16 vCPUs (AMD EPYC), summing to 9.3 min.", "r²SCAN relaxation in a fixed cell, 6 runs (cell with vacuum): from 26 s (36 atoms, 8 k-points, 4 steps) to 5.1 min (144 atoms, 4 k-points, 8 steps) on 16 vCPUs (Intel Xeon), summing to 10 min.", "r²SCAN single point, 8 runs: from 42 s (36 atoms, 3 k-points, cell with vacuum) to 2.2 min (36 atoms, 10 k-points, cell with vacuum) on 4 vCPUs (Intel Xeon), summing to 11 min.", "r²SCAN single point, 21 runs: from 20 s (36 atoms, 18 k-points) to 21 min (108 atoms, 28 k-points, cell with vacuum) on 16 vCPUs (Intel Xeon), summing to 90 min.", "r²SCAN single point with band energies, 3 runs (cell with vacuum): from 2.0 min (54 atoms, 10 k-points, bands at 21 k-points) to 14 min (144 atoms, 6 k-points, bands at 12 k-points) on 16 vCPUs (Intel Xeon), summing to 20 min.", "r²SCAN single point with band energies, 2 runs (18 atoms, bands at 1 k-point): 37 s (20 k-points) and 71 s (60 k-points) on 4 vCPUs (Intel Xeon).", "HSE06 single point with band energies (18 atoms, 60 k-points, bands at 1 k-point): 58 s on 32 vCPUs (Intel Xeon).", "HSE06 single point, 3 runs (cell with vacuum): from 89 s (36 atoms, 3 k-points) to 8.8 min (90 atoms, 2 k-points) on 16 vCPUs (Intel Xeon), summing to 12 min.", "Together these used 39 vCPU-hours.", "These runs were for 8 cuts of its faces together."]}}